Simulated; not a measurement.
{"formula": "MgZn2BeO4", "space_group": "I-42m", "property": "surface energy and band edges", "of": {"face": "(1 1 0)", "terminations": ["O, with 2 Zn at 0.18 Å beneath it as cut", "MgBeO2, with O at 1.37 Å beneath it as cut"]}, "method": {"name": "r²SCAN on a slab, with HSE06 for the band edges that are marked so", "program": "dft", "known_error": "In our tests on ten faces, ionisation energies were on average 0.4 eV off in HSE06 and 0.8 in r²SCAN, and up to 1.1 and 1.7 too low (MgO), and seven faces' affinities 0.3 and 0.4 eV off on average, and up to 0.9 and 1.2; the surface energy is untested."}, "notes": ["The band edges are the crystal's own, and leave out the face's states in the gap, which either side may hold.", "The cut breaks 7.5 Zn–O (1.96 Å), 3.8 Be–O (1.67 Å) and 3.8 Mg–O (1.98 Å) bonds per nm², for the two new faces together.", "The slab's two sides differ, so its energy and stress are their means, and any pair of numbers is in the order of the terminations.", "The slab is bare and stoichiometric. A learned potential (PET-OMat) chose its cut and starting positions, from which r²SCAN relaxed it, with its middle held. A reconstruction may have been missed.", "The remaining notes are on the crystal's structure and ground state.", "The gap in r²SCAN is typically 20 to 30% too narrow, by our tests."], "values": {"mean_surface_energy_J_per_m2": 1.3, "ionisation_energy_eV": [6.36, 5.96], "electron_affinity_eV": [3.59, 3.18], "ionisation_energy_hse06_eV": [7.09, 6.82], "electron_affinity_hse06_eV": [3.1, 2.83], "filled_surface_states_above_valence_top_eV": 0.33, "mean_tensile_surface_stress_averaged_over_directions_N_per_m": -0.4, "outer_atoms_move_out_from_slab_middle_A": [{"O": -0.06}, {"Mg": -0.12, "Be": -0.3, "O": -0.01}]}, "structure": {"cell": {"a": 4.387, "c": 8.591}, "sites": [["Mg", "2a", 0, 0, 0], ["Zn", "4d", 0, 0.5, 0.25], ["Be", "2b", 0, 0, 0.5], ["O", "8i", 0.2212, 0.2212, 0.3888]], "relaxed_in": "r²SCAN", "starting_structure": "a calculated one from the Alexandria database", "slab": {"atoms": 48, "thickness_A": 18.6, "surface_cell": {"a": 5.3, "b": 5.3, "gamma": 108.3}}}, "ground_state": {"method": "r²SCAN", "program": "dft", "energy_above_hull_meV_per_atom": 76, "magnetic_order": "none"}, "run_times": {"this_property": ["The learned potential PET-OMat, first guess at the structure, which DFT may not use (8 atoms): 7 s on 4 vCPUs (Intel Xeon).", "The learned potential PET-OMat, screening and relaxations of candidate slabs, 3 runs (at most 128 atoms): from 68 s (1 face) to 6.3 min (12 faces) on 16 vCPUs (AMD EPYC), summing to 8.9 min.", "r²SCAN relaxation in a fixed cell, 2 runs (cell with vacuum): 46 s (32 atoms, 16 k-points, 4 steps) and 63 s (56 atoms, 8 k-points, 5 steps) on 4 vCPUs (Intel Xeon 6975P-C).", "r²SCAN single point, 4 runs: from 6 s (8 atoms, 128 k-points) to 42 s (56 atoms, 10 k-points, cell with vacuum) on 4 vCPUs, summing to 73 s.", "r²SCAN relaxation in a fixed cell, 4 runs (cell with vacuum): from 25 s (48 atoms, 16 k-points, 5 steps) to 92 s (80 atoms, 8 k-points, 8 steps) on 16 vCPUs (Intel Xeon), summing to 3.2 min.", "r²SCAN single point, 5 runs (cell with vacuum): from 17 s (48 atoms, 16 k-points) to 48 s (80 atoms, 15 k-points) on 16 vCPUs, summing to 2.1 min.", "r²SCAN single point, 4 runs: from 32 s (16 atoms, 105 k-points) to 46 s (48 atoms, 6 k-points, cell with vacuum) on 4 vCPUs (Intel Xeon), summing to 2.5 min.", "r²SCAN single point with band energies, 3 runs (cell with vacuum): from 42 s (48 atoms, 16 k-points, bands at 24 k-points) to 3.4 min (88 atoms, 10 k-points, bands at 21 k-points) on 16 vCPUs (Intel Xeon), summing to 5.9 min.", "r²SCAN single point with band energies, 2 runs (8 atoms, bands at 1 k-point): 7 s (75 k-points) and 8 s (147 k-points) on 4 vCPUs (Intel Xeon).", "HSE06 single point with band energies (8 atoms, 147 k-points, bands at 1 k-point): 31 s on 16 vCPUs (Intel Xeon).", "HSE06 single point, 3 runs (cell with vacuum): from 45 s (32 atoms, 9 k-points) to 1.8 min (48 atoms, 6 k-points) on 16 vCPUs (Intel Xeon), summing to 3.8 min.", "Together these used 6.9 vCPU-hours.", "These runs were for 3 cuts of its faces together."]}}